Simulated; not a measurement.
{"formula": "Sr2V2O7", "space_group": "C2/m", "property": "point defect", "of": {"defect": "V vacancy"}, "method": {"name": "r²SCAN supercell at one k-point, searched from several starting structures in PBEsol, corrected for its size, and set against HSE06's band edges", "program": "VASP 6.6.1, with our DFT code for the band edges and the permittivity, and pydefect 0.10.1 for the correction"}, "notes": ["Charges from +3 to −5 were calculated, in a supercell of 55 atoms whose images lie 9.7 Å apart. There, at one mean-value k-point, away from Γ, VASP relaxed 63 defect structures with PBEsol, and then, with r²SCAN, the best at each charge that the defect held. A relaxation stops, often at its first step in the second functional, once it is predicted to gain under 4 meV more in the first or 8 meV in the second, and that gain is counted. One that runs out of steps may have up to 50 meV left. The size correction (after Kumagai and Oba) uses a static permittivity of 7.9 to 9.2 by axis.", "The remaining notes are on the crystal's structure and ground state.", "In our tests on thirteen oxides of pentavalent V, the gap in r²SCAN was from 13% narrower than the measured one to 30% wider, and more often wider."], "caution": "Some of these results are doubtful; see the notes after them.", "values": {"host_band_gap_eV": 4.89, "stable_charges": null, "transition_levels": [{"charges": "+1/0", "above_valence_band_eV": null, "below_conduction_band_eV": null}, {"charges": "0/-1", "above_valence_band_eV": 2.75, "below_conduction_band_eV": 2.15}, {"charges": "-1/-2", "above_valence_band_eV": 2.89, "below_conduction_band_eV": 2.01}, {"charges": "-2/-3", "above_valence_band_eV": 3.99, "below_conduction_band_eV": 0.9}, {"charges": "-3/-5", "above_valence_band_eV": 4.41, "below_conduction_band_eV": 0.49}], "formation_energy_with_fermi_level_at_valence_band_top_eV": {"+1": null, "0": 5.51, "-1": 8.26, "-2": 11.15, "-3": 15.14, "-4": 19.63, "-5": 23.95}, "formation_energy_with_fermi_level_in_mid_gap_eV": 5.51, "growth_for_these_energies": {"favours_the_defect": "most", "chemical_potentials_from_elements_at_0_K_eV": {"V": -6.24}, "in_equilibrium_with": ["O₂ gas at 1000 K and 1 bar", "solid Sr₃V₂O₈ from the Materials Project"]}, "opposite_growth": {"chemical_potentials_from_elements_at_0_K_eV": {"V": -5.28}, "in_equilibrium_with": ["solid Sr₃V₂O₈ from the Materials Project", "solid Sr₂V₃O₉ from the Materials Project"], "adds_to_formation_energy_eV": 0.96}, "unpaired_electrons": {"+1": 0, "0": 1, "-1": 2, "-2": 1, "-3": 0, "-5": 0}}, "structure": {"cell": {"a": 7.604, "b": 9.711, "c": 4.994, "beta": 101.29}, "sites": [["Sr", "4g", 0, 0.3012, 0], ["V", "4i", 0.2186, 0, 0.4168], ["O", "2c", 0, 0, 0.5], ["O", "4i", 0.3717, 0, 0.7096], ["O", "8j", 0.2408, 0.143, 0.2331]], "relaxed_in": "r²SCAN", "starting_structure": "a calculated one from the Alexandria database"}, "ground_state": {"method": "r²SCAN", "program": "our DFT code", "energy_above_hull_meV_per_atom": 26, "magnetic_order": "none"}, "notes_on_the_results": {"notes": ["Aligned by the mean electrostatic potential, HSE06's valence-band top lies 0.70 eV below r²SCAN's, and its conduction-band bottom 0.53 eV above r²SCAN's, whose gap is 3.66 eV with the supercell's settings. Unless it is said below, a deep level stays put while those edges move, so its depth changes by that edge's shift.", "The level (−3/−5) takes more than one electron at once, but there the charge −4 lies 0.08 eV higher, so near that a negative U isn't shown.", "At a charge of −5, one O atom nearby moves 1.9 Å away from the site, and then has 1 V at 1.82 Å and 2 Sr at 2.47 to 2.53 Å. At a charge of −3, one O atom nearby moves 1.6 Å away from the site, and then has 1 V at 1.75 Å and 1 Sr at 2.51 Å, while one other O atom moves 1.6 Å, and two O have formed a bond of 1.49 Å. At a charge of −2, with one unpaired electron and 98% of the atoms' spin on two O, one O atom nearby moves 1.1 Å, and then has 1 O at 1.36 Å, while 3 other O atoms move 0.6 to 1.1 Å. At a charge of −1, with two unpaired electrons and 93% of the atoms' spin on two O, one O atom nearby moves 1.5 Å, into the empty site, and then has 1 O at 1.23 Å, while one other O atom moves 0.9 Å. At a charge of 0, with one unpaired electron and 96% of the atoms' spin on three O, one O atom nearby moves 1.9 Å, into the empty site, and then has 2 O at 1.35 Å.", "At a charge of +1 it or the atoms near it can rearrange, but the best such structure that was found misses being stable by 0.12 eV where it comes nearest: one O atom nearby moves 2.6 Å, into the empty site, and then has 2 O at 1.42 to 1.46 Å, while one other O atom moves 2.0 Å, and 4 atoms have between them formed 3 O–O bonds of 1.42 to 1.50 Å.", "At a charge of −1 the defect can capture a hole from the valence-band top, which frees 2.75 eV. Its luminescence isn't settled, since with the atoms held the charge of 0 didn't stay on the defect, so these numbers are only for information. The atoms then rearrange, by 17.4 amu^½ Å in mass-weighted distance, and give 1.81 eV to phonons, so the emission peaks at 0.94 eV. Of that relaxation, 0.27 eV is the correction for the cell's size, mostly for the ions' polarisation beyond it. The motion and its forces are only those within the cell. An atom moves by 1.5 Å or more, so that distance is too long if a like site lies nearer. By the forces that set off that motion, the phonons' mean energy is 21 meV, and so the Huang–Rhys factor is 84. That makes the band 0.46 eV wide at half its height in the cold, and 0.74 eV at 300 K. The two states' parabolas cross 0.12 eV up, which is the classical barrier to capture without light. Any error in HSE06's gap passes into these energies.", "At a charge of +3, +1, −1 and −3 at least one starting structure didn't settle, or rearranged the whole cell, and is left out. At a charge of −3 or above, the vacancy's holes can bond the anions around it in many ways. So further starting structures brought those anions together, or moved one towards the empty site. The most promising new structures, if any, were also relaxed in r²SCAN, and count where it finds them clearly lower. A still lower one isn't ruled out. At a charge of −5 the correction for the cell's size is 4.8 eV. It takes the charge as a point, and hasn't been tested here at so high a charge, so what rests on that state is less sure than usual.", "At a charge of +2, but for the move of the valence-band top to HSE06's, holes are bound hardly more deeply than in the perfect crystal, if at all, and may lie on the host. So that charge isn't counted. The closed shell at a charge of +1 came out unstable beside a stable open one, from whose structure it wasn't started. So a lower form or spin of it may have been missed, and its energy and levels aren't settled. Whether a charge more positive than +1 is stable isn't known, since that turns on an energy that this method can't give.", "These numbers aren't settled, and are only for information. The charges that came out stable are +2, 0, −1, −2, −3 and −5. With the Fermi level at the valence-band top, the formation energy came out at 3.35 eV at a charge of +3, 2.84 eV at +2 and 4.30 eV at +1. Counted from the valence-band top, the runs put the level (+2/0) at 1.34 eV.", "O₂ is taken as no richer than at 1000 K and 1 bar, and all else is at 0 K. With the Fermi level less than 0.10 eV below the conduction-band bottom its energy is below zero, so it would form until it had pushed the Fermi level back.", "The size correction reaches 4.8 eV, so the energy at a charge of −3, −4 and −5 is less sure. The level (−3/−5) lies inside r²SCAN's own conduction band, and would leave the gap if it moved with that edge to HSE06's. By this method, the last electron at a charge of −5 is bound hardly more deeply, if at all, than one that traps itself in the perfect crystal, which gains 0.61 eV with its self-interaction avoided. So it may belong or pass to the host, and that charge may not be stable. The charge −1 is stable by only 0.07 eV, which is within this method's error, so it may not be stable at all. Each charge's spin was chosen at a k-point that splits degenerate levels, and in PBEsol unless another came close there, so a higher one may be the true one. Only the nearest neighbours are listed, so longer bonds may be left out. In such a compound of V, HSE06's gap may be too wide as well as too narrow, and the levels' depths err with it. The edges' error also passes into the formation energies of charged states, and of those with a shallow or localised carrier.", "The remaining notes are on the crystal's structure and ground state.", "The crystal lies 26 meV per atom above another structure of this formula, in space group P4_1."], "on_the_method": {"known_error": "This sort of defect wasn't checked systematically, but donors' levels deeper than 0.1 eV were 0.4 eV from measured ones on average, and anion vacancies' 0.6 eV; formation energies were 0.5 eV off for Schottky and Frenkel pairs, nearly all in halides, and a like calculation of neutral oxygen vacancies was 0.8 eV off."}}, "run_times": {"this_property": ["Our DFT code, r²SCAN single point (11 atoms, 48 k-points): 9 s on 4 vCPUs (AMD EPYC).", "Our DFT code, HSE06 single point with band energies (11 atoms, 36 k-points, bands at 4 k-points): 41 s on 16 vCPUs (AMD EPYC).", "Our DFT code, r²SCAN single point with band energies (11 atoms, 135 k-points, bands at 4 k-points): 10 s on 4 vCPUs (AMD EPYC).", "Our DFT code, r²SCAN DFPT Γ-point phonons, permittivity and Born charges with their ground state (11 atoms, 48 k-points, further k-points of its own for the field's response): 23 s on 16 vCPUs (AMD EPYC).", "pydefect, finite-size charge corrections, 73 runs: 2 to 4 s each on 4 vCPUs, summing to 2.6 min.", "Its runs, timed or not, include those on the perfect crystal, and any on an element, but not those behind its hull of competing phases."]}}